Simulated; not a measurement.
{"formula": "MgMnTi(PO4)3", "space_group": "Cc", "property": "electric field gradients and quadrupole couplings", "method": {"name": "r²SCAN+U (U = 1.7 eV on Mn and 1.4 eV on Ti)", "program": "dft", "known_error": "In our tests on 74 crystals, none a known magnet or with a U, 83 quadrupole couplings lay typically 10% from the measured ones, but small ones can be far off, and in four salts with nearly degenerate d orbitals Fe's Mössbauer splittings were mostly 1.6 to 3 times too large."}, "notes": ["The gradients are for atoms at rest. Vzz is the tensor's principal value of largest size. A coupling is the size of eQVzz/h, for the isotope's tabulated quadrupole moment Q (Stone, IAEA, INDC(NDS)-0833, 2021). A site's number counts its element's sites in the structure's order.", "The gradients are those of the magnetic state, whose order, uneven filling of the orbitals or slight distortion can give a site a gradient or an asymmetry that the structure's symmetry forbids. Where it makes a site's atoms differ, the largest is given. An NQR line leaves out the hyperfine field of that order, which would split it.", "The remaining notes are on the crystal's structure and ground state.", "In our tests on oxides, the gap in r²SCAN with a U missed measured ones by 0.5 eV on average, and was about as often too wide as too narrow.", "r²SCAN+U can choose the wrong magnetic order, or give one to a crystal that really has none.", "With a U, an order of the d orbitals can distort a crystal far more than it really does."], "caution": "Some of these results are doubtful; see the notes after them.", "structure": {"cell": {"a": 14.428, "b": 8.514, "c": 8.526, "beta": 124.41}, "sites": [["Mg", "4a", 0, 0.2475, 0], ["Mn", "4a", 0.1426, 0.2547, 0.8612], ["Ti", "4a", 0.3545, 0.2483, 0.6469], ["P", "4a", 0.0993, 0.399, 0.4526], ["P", "4a", 0.2462, 0.041, 0.2594], ["P", "4a", 0.3966, 0.3978, 0.0476], ["O", "4a", 0.0139, 0.3252, 0.2549], ["O", "4a", 0.083, 0.3487, 0.6028], ["O", "4a", 0.0831, 0.4201, 0.9356], ["O", "4a", 0.1525, 0.143, 0.1051], ["O", "4a", 0.1978, 0.0645, 0.8388], ["O", "4a", 0.2153, 0.3488, 0.4998], ["O", "4a", 0.2846, 0.3552, 0.0116], ["O", "4a", 0.3045, 0.0622, 0.6891], ["O", "4a", 0.3417, 0.1462, 0.4166], ["O", "4a", 0.4033, 0.3423, 0.8817], ["O", "4a", 0.4152, 0.4222, 0.5582], ["O", "4a", 0.4857, 0.3259, 0.2422]], "relaxed_in": "r²SCAN+U (U = 1.7 eV on Mn and 1.4 eV on Ti)", "starting_structure": "a calculated one from the Materials Project"}, "values": {"sites": {"Mg": {"Vzz_1e21_V_per_m2": -1.09, "asymmetry": 0.73, "isotope": "25Mg", "quadrupole_coupling_size_MHz": 5.24, "highest_NQR_line_MHz": 1.45}, "Mn": {"Vzz_1e21_V_per_m2": -7.61, "asymmetry": 0.46, "Vzz_axis": "towards a neighbouring O", "isotope": "55Mn", "quadrupole_coupling_size_MHz": 60.8, "highest_NQR_line_MHz": 17.6}, "Ti": {"Vzz_1e21_V_per_m2": -0.83, "asymmetry": 0.78, "isotope": "49Ti", "quadrupole_coupling_size_MHz": 4.99, "highest_NQR_line_MHz": 0.998}, "P1": {"Vzz_1e21_V_per_m2": -2.68, "asymmetry": 0.34}, "P2": {"Vzz_1e21_V_per_m2": 2.43, "asymmetry": 0.64}, "P3": {"Vzz_1e21_V_per_m2": 1.76, "asymmetry": 0.55}, "O1": {"Vzz_1e21_V_per_m2": 9.3, "asymmetry": 0.6, "isotope": "17O", "quadrupole_coupling_size_MHz": 5.76, "highest_NQR_line_MHz": 1.63}, "O2": {"Vzz_1e21_V_per_m2": 9.17, "asymmetry": 0.17, "isotope": "17O", "quadrupole_coupling_size_MHz": 5.67, "highest_NQR_line_MHz": 1.69}, "O3": {"Vzz_1e21_V_per_m2": 9.77, "asymmetry": 0.86, "isotope": "17O", "quadrupole_coupling_size_MHz": 6.05, "highest_NQR_line_MHz": 1.64}, "O4": {"Vzz_1e21_V_per_m2": 9.41, "asymmetry": 0.42, "isotope": "17O", "quadrupole_coupling_size_MHz": 5.83, "highest_NQR_line_MHz": 1.69}, "O5": {"Vzz_1e21_V_per_m2": 11.3, "asymmetry": 0.23, "isotope": "17O", "quadrupole_coupling_size_MHz": 7.02, "highest_NQR_line_MHz": 2.08}, "O6": {"Vzz_1e21_V_per_m2": 9.78, "asymmetry": 0.06, "isotope": "17O", "quadrupole_coupling_size_MHz": 6.05, "highest_NQR_line_MHz": 1.81}, "O7": {"Vzz_1e21_V_per_m2": 10.9, "asymmetry": 0.24, "isotope": "17O", "quadrupole_coupling_size_MHz": 6.73, "highest_NQR_line_MHz": 2.0}, "O8": {"Vzz_1e21_V_per_m2": 9.78, "asymmetry": 0.11, "isotope": "17O", "quadrupole_coupling_size_MHz": 6.05, "highest_NQR_line_MHz": 1.81}, "O9": {"Vzz_1e21_V_per_m2": 9.44, "asymmetry": 0.68, "isotope": "17O", "quadrupole_coupling_size_MHz": 5.84, "highest_NQR_line_MHz": 1.63}, "O10": {"Vzz_1e21_V_per_m2": 10.1, "asymmetry": 0.06, "isotope": "17O", "quadrupole_coupling_size_MHz": 6.22, "highest_NQR_line_MHz": 1.87}, "O11": {"Vzz_1e21_V_per_m2": 9.5, "asymmetry": 0.61, "isotope": "17O", "quadrupole_coupling_size_MHz": 5.88, "highest_NQR_line_MHz": 1.66}, "O12": {"Vzz_1e21_V_per_m2": 9.86, "asymmetry": 0.75, "isotope": "17O", "quadrupole_coupling_size_MHz": 6.11, "highest_NQR_line_MHz": 1.68}}}, "ground_state": {"method": "r²SCAN+U", "program": "dft", "energy_above_hull_meV_per_atom": 24, "magnetic_order": "ferromagnetic"}, "notes_on_the_results": {"notes": ["By Löwdin's projections, Mn's d orbitals hold 4.93 electrons, and dxy + dx²−y² − (dxz + dyz)/2 − dz² is −0.46, with z along the axis of Vzz. These counts move charge from anions to cations, so they compare only between sites with like neighbours, and to about 0.03 electron. A positive imbalance makes Vzz more positive, but uneven p orbitals, which aren't counted, often outweigh it.", "Where the asymmetry is near 1, Vzz's sign and axis say little.", "The remaining notes are on the crystal's structure and ground state.", "The crystal's relaxation began in space group R3c with 36 atoms in the primitive cell, and didn't keep that symmetry.", "The gap depends on the magnetic order: on the k-points of the final runs in r²SCAN+U, an order with opposed spins at +4.3 meV per Mn has a gap about 0.4 eV wider than the given order's.", "The electrons with a U may settle in several states, and this is the lowest that a search found in this cell."]}, "run_times": {"this_property": ["r²SCAN+U single point with electric field gradients (36 atoms, 128 k-points, spin-polarised): 1.9 min on 16 vCPUs (AMD EPYC).", "r²SCAN+U single point (36 atoms, 128 k-points, spin-polarised): 3.0 min on 16 vCPUs (AMD EPYC).", "Together these used 79 vCPU-minutes."]}}